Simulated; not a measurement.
{"formula": "YAg3", "space_group": "Pmmn", "property": "Bader charges", "method": {"name": "r²SCAN, with Bader's analysis of the density", "program": "our DFT code", "known_error": "In our tests on over 100 crystals, our DFT code's and VASP's mean charges of an element differed by 0.01 e in the median, and by about 0.3 e at most, in perchlorates, where our DFT code's match a calculation with all the electrons."}, "notes": ["A Bader charge is not an oxidation state: in a salt it's usually smaller, and in an alloy it also counts how the atoms share the space.", "Our own script averages the atoms' charges, and gives any maximum of the density on a bond between two like atoms of a non-metal or metalloid to those atoms.", "Electrons between the atoms, as in an electride, count as an atom's unless the density has a maximum there."], "caution": "The crystal's structure or ground state is in some doubt; see the notes after the results.", "values": {"mean_charges_e": {"Y": 1.72, "Ag": -0.57}, "mean_basin_volumes_Å3": {"Y": 15.3, "Ag": 21.7}}, "structure": {"origin_choice": 2, "cell": {"a": 4.996, "b": 6.177, "c": 5.206}, "sites": [["Y", "2a", 0.25, 0.25, 0.1516], ["Ag", "2b", 0.25, 0.75, 0.1857], ["Ag", "4e", 0.25, 0.5055, 0.6582]], "relaxed_in": "r²SCAN", "starting_structure": "a calculated one from the Alexandria database"}, "ground_state": {"method": "r²SCAN", "program": "our DFT code", "energy_above_hull_meV_per_atom": 12, "magnetic_order": "none"}, "notes_on_the_results": {"notes": ["The remaining notes are on the crystal's structure and ground state.", "Learned potentials relaxed some other structures of this formula and put them higher, and DFT didn't calculate them, so one may still be lower."]}, "run_times": {"this_property": ["Our DFT code, r²SCAN single point with Bader charges (8 atoms, 560 k-points): 20 s on 4 vCPUs (AMD EPYC)."]}}